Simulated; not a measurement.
{"formula": "RbBr", "space_group": "Fm-3m", "property": "relaxed structure and ground state", "method": {"name": "LAK", "program": "VASP 6.6.1", "in_general": "The crystal is relaxed with density functional theory in VASP, a plane-wave PAW code, using LAK, a meta-GGA functional, with spin. DFT starts from a learned potential's guess (PET-MAD or PET-OMat) where that lies near the starting structure, and from the starting structure too where the guess goes far. A few collinear magnetic orders are tried wherever a moment survives, and the relaxation keeps the starting symmetry unless such an order lowers it. All this is at 0 K, for perfectly ordered crystals, without zero-point energy, spin–orbit coupling, a Hubbard U or long-range dispersion forces. VASP gives the energies, forces and stresses, and our own optimiser moves the atoms and the cell, with the stress corrected for the finite cutoff."}, "structure": {"cell": {"a": 6.862}, "sites": [["Rb", "4a", 0, 0, 0], ["Br", "4b", 0.5, 0.5, 0.5]], "relaxed_in": "LAK", "starting_structure": "a measured one from the Crystallography Open Database", "before_relaxation": {"space_group": "Fm-3m", "cell": {"a": 6.877}, "sites": [["Rb", "4a", 0, 0, 0], ["Br", "4b", 0.5, 0.5, 0.5]]}}, "values": {"volume_Å3_per_atom": 40.4, "density_g_per_cm3": 3.4, "formation_energy_eV_per_atom": -1.989, "band_gap_eV": 4.79, "least_direct_gap_eV": 4.79, "magnetic_order": "none"}, "measured": ["Measured at an unlisted temperature: a = 6.877 Å (source paper unknown; COD 9009737). That cell is probably in the old kX units, and so may be 0.2% too short. The relaxed volume is 0.7% smaller.", "That cell is probably in kX units, and so 0.2% too short, which makes its volume 0.6% too small."], "notes_on_the_results": {"notes": ["Relaxed RbBr: space group Fm-3m, 2 atoms in the primitive cell, 40.40 Å³ per atom, 3.40 g/cm³", "Neighbours: Rb has 6 Br at 3.43 Å [RbBr₆ octahedron]. Br has 6 Rb at 3.43 Å.", "Formation energy: −1.989 eV per atom, from bcc Rb (space group Im-3m) and solid Br₂ (space group Cmce).", "Magnetism: no moments survive from a start with parallel spins.", "Band gap (LAK): 4.79 eV, direct, at Γ."]}, "run_times": {"this_calculation": ["VASP, LAK single point (2 atoms, 4×4×4 k-mesh, spin-polarised, light settings): 27 s on 4 vCPUs (Intel Xeon).", "The learned potential PET-OMat, finite-difference Hessian to precondition DFT's relaxation, 2 runs (2 atoms): 8 to 11 s each on 4 vCPUs.", "VASP, LAK relaxation, 2 runs (2 atoms, 3 steps): 1.8 min (4×4×4 k-mesh) and 2.1 min (6×6×6 k-mesh) on 4 vCPUs (Intel Xeon).", "VASP, LAK single point with band energies (2 atoms, 5×5×5 k-mesh, bands at 49 k-points): 90 s on 4 vCPUs (Intel Xeon).", "Together these used 25 vCPU-minutes."]}}